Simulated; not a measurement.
{"formula": "Zn2FeTeO6", "space_group": "P1", "property": "band gap", "method": {"name": "HSE06, without phonons or spin–orbit coupling, but for the values that name the coupling", "program": "dft", "known_error": "In our tests on 44 magnetic insulators of 3d metals, HSE06 missed the measured gap, mostly an edge of absorption, by 0.7 eV on average, and was usually too wide."}, "notes": ["Whether the gap is direct is judged in the zone of the magnetic cell, which is twice as large as the crystal's primitive cell and folds its bands.", "That is with the moments along c, and is only an estimate, since a magnet's band edges may be other states in the two methods.", "The remaining notes are on the crystal's structure and ground state.", "r²SCAN+U can choose the wrong magnetic order, or give one to a crystal that really has none."], "values": {"band_gap_eV": 1.3, "gap_type": "direct", "least_direct_gap_eV": 1.3, "band_gap_with_spin_orbit_eV": 1.3, "sizes_of_the_largest_moments_within_atomic_spheres_μB": {"Fe": 3.43}}, "structure": {"cell": {"a": 5.176, "b": 5.209, "c": 5.504, "alpha": 117.28, "beta": 91.23, "gamma": 119.25}, "sites": [["Zn", "1a", 0, 0, 0], ["Zn", "1a", 0.498, 0.9898, 0.4846], ["Fe", "1a", 0.2803, 0.5524, 0.8333], ["Te", "1a", 0.7881, 0.5673, 0.3566], ["O", "1a", 0.0412, 0.4496, 0.1406], ["O", "1a", 0.1621, 0.0302, 0.6164], ["O", "1a", 0.4153, 0.0996, 0.1469], ["O", "1a", 0.5868, 0.7402, 0.6212], ["O", "1a", 0.6809, 0.7222, 0.135], ["O", "1a", 0.8859, 0.451, 0.6206]], "relaxed_in": "r²SCAN+U (U = 2.5 eV on Fe)", "starting_structure": "a calculated one from the Alexandria database"}, "ground_state": {"method": "r²SCAN+U", "program": "dft", "energy_above_hull_meV_per_atom": 61, "band_gap_eV": 0.8, "band_gap_with_spin_orbit_eV": 0.8, "magnetic_order": "antiferromagnetic"}, "notes_on_the_results": {"notes": ["Spin–orbit coupling doesn't change the gap in r²SCAN+U on this structure, and so is taken not to change HSE06's."]}, "run_times": {"this_property": ["HSE06 single point (20 atoms, 32 k-points, spin-polarised): 49 s on 16 vCPUs (AMD EPYC)."]}}